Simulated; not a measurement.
{"formula": "TiVMn", "space_group": "Imma", "property": "magnetocrystalline anisotropy and orbital moments", "method": {"name": "r²SCAN with spin–orbit coupling, in the projected form, by second variation, summed by tetrahedra, without the spins' canting", "program": "dft", "known_error": "On 20 ferromagnetic metals in our tests, given their measured structures and orders, it had the measured easy direction for 16 and the anisotropy constant within a factor of two for 10, but another order can reverse its sign. r²SCAN has no unique form for spins that can tilt. On 60 random magnets with small cells, in the DFT code but with smearing, older PAW data and coarser k-meshes, the spin–orbit part in its multicollinear form, which we trust less, differed from the projected form's by a median of 21%, and had the other sign for 6."}, "notes": ["In the calculated order, spins are opposed in all of the Mn–V pairs at 2.47 Å and in none of the V–V pairs at 2.47 Å. The real crystal's pattern can be another.", "The anisotropy is for 0 K, and includes the dipolar energy. We haven't tested the orbital moments against measurements.", "The remaining notes are on the crystal's structure and ground state.", "r²SCAN can give a metal moments that are too large, or that the real one lacks, and can choose the wrong order."], "values": {"anisotropy_constant_MJ_per_m3": 0.27, "anisotropy_energy_meV_per_magnetic_atom": 0.036, "easy_axis": "a", "hard_axis": "c", "direction_is_clear_of_the_k_point_error": true, "spin_magnetisation_T": 0.07, "orbital_moments_μB": {"spins along a": {"Ti": -0.009, "V": -0.014, "Mn": 0.004}, "spins along b": {"Ti": -0.008, "V": -0.012, "Mn": 0.007}}}, "structure": {"cell": {"a": 5.109, "b": 4.936, "c": 6.844}, "sites": [["Ti", "4e", 0, 0.25, 0.6224], ["V", "4a", 0, 0, 0], ["Mn", "4c", 0.25, 0.25, 0.25]], "relaxed_in": "r²SCAN", "starting_structure": "a calculated one from the Alexandria database"}, "ground_state": {"method": "r²SCAN", "program": "dft", "energy_above_hull_meV_per_atom": 12, "magnetic_order": "ferrimagnetic"}, "notes_on_the_results": {"notes": ["Spin–orbit coupling is added to the collinear state by second variation. In r²SCAN the spin moments within atomic spheres are Ti −0.65, V −1.07, Mn 2.43 μB. The magnetic atoms are taken to be those of V and Mn.", "The easiest direction is a. Spins along b cost 0.0359 meV per magnetic atom more, and along c, the hardest, 0.0476. The barrier between the first two is K = 0.267 MJ/m³, to within about 0.003 from the k-points and how they are summed.", "In meV per magnetic atom, the energy along b less that along a is made of +0.0092 from spin–orbit coupling in second variation with smearing, −0.0006 from removing the smearing and +0.0273 from the dipolar fields between the atoms (without a sample's shape). Half the change in each element's spin–orbit energy is Ti −0.0008, V +0.0104, Mn −0.0003. That splits what two elements cause together equally between them, and would add up to the first part if second order were exact.", "Orbital moments are means over a site's atoms, projected on orthogonalised (Löwdin) atomic orbitals, in second variation, and positive where parallel to the atom's spin.", "The anisotropy field 2|K|/M would be 9.3 T and the hardness 8.03, but no field, magnetic hardness or energy product is given as a value where μ₀M is under 0.2 T.", "The dipolar part is summed over the spin density of the run without spin–orbit coupling. It leaves out each atom's field on itself, taking an atom to be all the points that lie nearest to it. With touching spheres as the atoms, it would be +0.0278 meV per magnetic atom, in place of +0.0273.", "In its projected form, r²SCAN sees the spin density only along the direction that is being tested, so a tilt of the spins away from that direction has no exchange field. Symmetry lets the spins cant when they lie along some of these directions. The projected form leaves out the energy of that canting, which can exceed the whole anisotropy, and reverse its sign.", "The finest k-mesh has 3,456 points. The directions' energies are summed on it by tetrahedra, which have no smearing but converge more slowly with the k-mesh. The density, the spin and orbital moments and the elements' shares have a Gaussian smearing of 0.1 eV. The PAW data and the cutoff, of 528 eV, are the defaults of the DFT code."]}, "run_times": {"this_property": ["r²SCAN single point (6 atoms, 432 k-points, spin-polarised): 14 s on 4 vCPUs (Intel Xeon).", "NumPy and SciPy, dipolar sum over the spin density: 2 s on 4 vCPUs (Intel Xeon).", "r²SCAN single point with force-theorem magnetic anisotropy, continued from the converged state (6 atoms, 432 k-points, 3,456-point k-mesh for the non-self-consistent bands, spin-polarised): 2.2 min on 4 vCPUs (Intel Xeon).", "Together these used 9.9 vCPU-minutes."]}}